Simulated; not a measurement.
{"material": "amorphous Al₃₈Zr₂₄Ta₂₁Nb₁₇ oxide", "nominal_atomic_percent": {"Al": 12.67, "Nb": 5.67, "O": 66.67, "Ta": 7.0, "Zr": 8.0}, "how_its_cells_were_made": "The learned potential PET-MAD-S 1.6 cooled 6 melts of about 100 atoms (starting temperature 2800 to 4100 K) at 62 to 90 K/ps, with its pressure corrected to DFT's, to 45% of their starting temperature, and then to 300 K in a few ps. VASP, in r²SCAN+rVV10 without spin, then relaxed each glass's atoms and volume at 0 K. Springs kept the hot anions from pairing. So fast a quench leaves more disorder than a real glass has, and the composition may really crystallise or unmix.", "cell": "Number 4 of 6. One cell's values scatter about the glass's.", "atoms_in_the_cell": {"Al": 13, "Nb": 6, "O": 68, "Ta": 7, "Zr": 8}, "structure": {"method": "A learned potential's quench, last relaxed in r²SCAN+rVV10 by our DFT code.", "cubic_cell_side_angstrom": 10.623, "positions_angstrom": {"Al": [[0.11, 9.46, 7.74], [0.5, 4.29, 1.27], [3.42, 0.64, 1.36], [5.97, 1.74, 1.94], [3.15, 8.92, 9.4], [0.85, 6.5, 9.27], [3.05, 6.03, 0.72], [6.95, 5.46, 9.74], [2.31, 8.2, 3.83], [5.48, 8.4, 3.64], [5.32, 8.83, 6.85], [9.23, 4.87, 3.93], [0.33, 10.21, 5.12]], "Nb": [[2.33, 4.76, 3.86], [10.09, 3.87, 8.87], [4.27, 3.11, 9.79], [10.5, 7.04, 2.16], [8.92, 1.35, 0.21], [3.8, 6.25, 8.04]], "O": [[1.05, 3.11, 7.2], [2.89, 3.91, 5.34], [4.77, 0.53, 2.58], [2.79, 10.15, 0.09], [8.54, 4.36, 9.74], [9.8, 6.86, 4.03], [0.14, 4.6, 5.02], [2.88, 1.06, 5.79], [7.47, 5.35, 3.88], [0.06, 8.03, 8.79], [6.08, 3.3, 2.94], [4.68, 1.8, 0.56], [7.84, 1.56, 8.99], [3.53, 4.4, 0.26], [9.87, 5.1, 2.27], [5.45, 6.65, 4.0], [9.06, 8.2, 1.71], [10.47, 1.97, 9.35], [10.54, 10.37, 10.48], [7.17, 0.96, 3.28], [10.54, 8.45, 6.19], [1.98, 9.54, 4.89], [9.62, 9.53, 4.07], [1.96, 1.67, 0.78], [9.55, 0.61, 2.04], [4.99, 9.45, 5.21], [2.41, 0.55, 2.9], [1.65, 5.76, 1.8], [6.74, 7.84, 6.42], [3.93, 8.32, 7.84], [8.74, 3.14, 4.47], [4.82, 8.92, 10.15], [8.02, 10.17, 0.4], [1.77, 9.91, 8.49], [1.91, 6.47, 7.53], [0.32, 1.28, 4.42], [1.18, 8.27, 2.5], [6.31, 3.82, 5.83], [10.38, 5.56, 8.01], [10.15, 2.75, 1.07], [6.03, 3.8, 9.74], [4.68, 6.15, 6.47], [10.45, 6.88, 0.2], [6.67, 5.62, 1.05], [9.02, 9.7, 8.49], [7.5, 7.33, 10.01], [5.11, 1.54, 4.85], [6.23, 8.73, 1.93], [6.98, 5.25, 7.88], [3.94, 4.75, 3.0], [7.42, 2.06, 0.93], [10.56, 0.38, 6.71], [3.8, 8.84, 3.25], [8.76, 6.43, 6.11], [4.99, 2.41, 7.9], [2.55, 7.1, 9.94], [6.0, 10.07, 7.9], [1.34, 3.48, 2.77], [5.18, 6.34, 9.49], [0.82, 4.68, 10.12], [9.02, 3.34, 7.3], [7.43, 1.6, 6.38], [4.48, 6.73, 1.47], [2.0, 6.58, 4.56], [3.5, 4.39, 8.28], [7.3, 8.53, 3.98], [8.2, 9.89, 6.1], [2.76, 1.94, 8.95]], "Ta": [[3.74, 0.13, 4.35], [1.42, 0.73, 9.79], [5.8, 7.7, 0.38], [7.66, 0.12, 7.68], [5.86, 5.27, 2.7], [6.81, 2.31, 4.67], [8.6, 8.25, 5.31]], "Zr": [[9.24, 8.52, 10.23], [6.9, 3.21, 7.86], [8.14, 9.86, 2.55], [10.28, 2.5, 5.93], [3.09, 2.63, 6.97], [6.69, 5.87, 5.93], [0.65, 1.56, 2.46], [0.33, 6.33, 6.17]]}}, "density": {"method": "The volume that VASP's r²SCAN+rVV10 gave after the learned potential's quench.", "known_error": "It was 4% from the measured density (root mean square) in 45 oxide glasses and dense films.", "g_per_cm3": 5.53}, "thermal_conductivity": {"method": "Calculated by the harmonic theory of Allen and Feldman, in r²SCAN+rVV10 without spin, by our plane-wave PAW DFT code. That relaxed the cell's atoms again at its volume, to 0.003 eV/Å, and found its force constants by perturbation theory, at 500 eV and Γ. They were interpolated to 4×4×4 wavevectors, with the long-ranged forces of the Born charges. A mode's diffusivity sums its couplings to the others by the heat flux, and we gave that sum's delta function a Gaussian's standard deviation of 1.2 meV, which is four spacings of the lower half of the modes. The modes have Bose–Einstein statistics, and the structure is frozen at every temperature. Anharmonicity, the long free paths of sound waves, any electrons' heat and a film's interfaces are left out.", "known_error": "It usually reads low, and it failed its check on films. For about 55 bulk oxide glasses at room temperature, it gave a median 0.8 of the measured value, and 0.65 to 1.1 for eight in ten. About a quarter of those were measured as diffusivities, which we multiplied by our own heat capacities. For 19 oxide and nitride films the median was 0.8 too, but that range was 0.5 to 1.6, and it predicted the changes between one laboratory's films no better than assuming none. In–Zn and In–Ga–Zn oxides read 0.45 to 0.75, and no oxide of Hf or Zr could be checked. Other temperatures are nearly unchecked, and the cold values can be much lower still, as Si₃N₄'s was at 100 K.", "at_300_k_w_per_m_k": 0.976, "along_x_y_and_z_at_300_k_w_per_m_k": [0.993, 0.931, 1.0], "by_temperature_w_per_m_k": {"100 K": 0.427, "150 K": 0.633, "200 K": 0.785, "250 K": 0.896, "300 K": 0.976, "400 K": 1.08, "500 K": 1.14, "600 K": 1.17}}, "dielectric_response": {"method": "Perturbation theory in r²SCAN+rVV10 by our DFT code, on a shifted 2×2×2 mesh, with the ions' part from the harmonic modes at Γ. One soft mode can dominate that part in a cell.", "known_error": "These weren't themselves checked against measurements. In 356 oxide cells both constants were a median 2% above those of a method in VASP, whose static constant erred by about 25% against measured oxides. That one was 1.6 to 1.8 times too high for five of nine films with much La or Zr, and only 0.4 to 0.6 of the four highest measured constants, those of Nb₂O₅, SrTa₂O₆, LaLuO₃ and a bismuth borate.", "electronic_dielectric_constant": 4.25, "static_dielectric_constant": 18.8, "mean_born_charges_e": {"Al": 3.21, "Nb": 5.74, "O": -2.36, "Ta": 6.02, "Zr": 5.29}}, "run_times": ["r²SCAN+rVV10 relaxation, perturbation theory with a field and Allen–Feldman sums in our DFT code (102 atoms): 489 s on 16 vCPUs (AMD EPYC)."]}